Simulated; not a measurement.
{"formula": "AgAlP2S6", "space_group": "C2", "property": "band gap under pressure", "method": {"name": "r²SCAN+rVV10, from cells of slightly less and more volume with the shape and atoms relaxed, at 0 K", "program": "dft", "known_error": "In our tests of r²SCAN on nine mostly stiff crystals without moments, the gap's dE/d ln V was on average 1.0 eV from the measured one and its dE/dP 7 meV per GPa, though a soft crystal's error per GPa can be many times that."}, "notes": ["Its molecules, chains or layers are only weakly bound to one another, so the modulus, and any slope per GPa, is rough.", "The remaining notes are on the crystal's structure and ground state.", "r²SCAN+rVV10 puts Cu's and Ag's filled d levels too high, so such a compound's gap is typically 0.6 to 1.1 eV too narrow, and can close."], "caution": "Some of these results are doubtful; see the notes after them.", "structure": {"cell": {"a": 6.016, "b": 10.429, "c": 6.762, "beta": 106.75}, "sites": [["Ag", "2a", 0, 0, 0], ["Al", "2a", 0, 0.666, 0], ["P", "4c", 0.0554, 0.3334, 0.1697], ["S", "4c", 0.2134, 0.506, 0.2516], ["S", "4c", 0.2265, 0.6803, 0.7514], ["S", "4c", 0.2549, 0.8131, 0.249]], "relaxed_in": "r²SCAN+rVV10", "starting_structure": "a calculated one, made by putting other elements into a structure from the Materials Project or the Crystallography Open Database and relaxing it with the learned potential PET-OMat"}, "values": {"gap_slope_with_pressure_meV_per_GPa": 0.9, "gap_slope_with_log_volume_eV": -0.03, "least_direct_gap_slope_with_log_volume_eV": -1.03, "hydrostatic_bulk_modulus_GPa": 27.6}, "ground_state": {"method": "r²SCAN+rVV10", "program": "dft", "energy_above_hull_meV_per_atom": 0, "band_gap_eV": 2.16, "magnetic_order": "none"}, "notes_on_the_results": {"notes": ["With 2% less and more volume (steps of 0.02 in ln V), and the shape and atoms relaxed, the pressure changes by +0.61 and −0.49 GPa, which is a bulk modulus of 27.6 GPa. Each 1% of volume changes a by 0.14%, b by 0.13% and c by 0.67%, and the angles too.", "The r²SCAN+rVV10 gap changes by −1 meV when squeezed and by −2 meV when stretched, so dE/d ln V is −0.03 eV and dE/dP is 0.9 meV per GPa. The two sides differ, so that slope is rough.", "The least direct gap changes by +21 meV when squeezed and by −20 meV when stretched, so its dE/d ln V is −1.03 eV and its dE/dP is 37.5 meV per GPa.", "A slope of under 1 eV in the volume is within the method's error, so even its sign is unsure."]}, "run_times": {"this_property": ["r²SCAN+rVV10 relaxation in a fixed cell, 9 runs (10 atoms, 180 k-points): from 10 s (1 step) to 25 s (5 steps) on 16 vCPUs (AMD EPYC), summing to 2.6 min.", "r²SCAN+rVV10 single point with band energies, 3 runs (10 atoms, 48 k-points, bands at 58 k-points): 17 to 19 s each on 4 vCPUs (AMD EPYC), summing to 54 s.", "Together these used 45 vCPU-minutes."]}}